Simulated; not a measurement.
{"formula": "TlIn3Br4", "space_group": "Cmmm", "property": "Bader charges", "method": {"name": "r²SCAN+rVV10, with Bader's analysis of the density", "program": "our DFT code", "known_error": "In our tests on over 100 crystals, our DFT code's and VASP's mean charges of an element differed by 0.01 e in the median, and by about 0.3 e at most, in perchlorates, where our DFT code's match a calculation with all the electrons."}, "notes": ["A Bader charge is not an oxidation state: in a salt it's usually smaller, and in an alloy it also counts how the atoms share the space.", "Our own script averages the atoms' charges, and gives any maximum of the density on a bond between two like atoms of a non-metal or metalloid to those atoms.", "The values leave out spin–orbit coupling.", "The remaining notes are on the crystal's structure and ground state.", "Without spin–orbit coupling, the gap in r²SCAN+rVV10 of a halide of Tl or Pb is typically about 10% too narrow.", "With spin–orbit coupling a gap in r²SCAN+rVV10 is usually too narrow, so it needn't be nearer the real one than the gap without."], "structure": {"cell": {"a": 9.277, "b": 13.128, "c": 4.645}, "sites": [["Tl", "2a", 0, 0, 0], ["In", "2b", 0.5, 0, 0], ["In", "4f", 0.25, 0.25, 0.5], ["Br", "4h", 0.2516, 0, 0.5], ["Br", "4i", 0, 0.2509, 0]], "relaxed_in": "r²SCAN+rVV10", "starting_structure": "a calculated one from the Alexandria database"}, "values": {"mean_charges_e": {"Tl": 0.66, "In": 0.72, "Br": -0.71}, "mean_basin_volumes_Å3": {"Tl": 32.6, "In": 31.5, "Br": 38.9}}, "ground_state": {"method": "r²SCAN+rVV10", "program": "our DFT code", "energy_above_hull_meV_per_atom": 66, "magnetic_order": "none"}, "run_times": {"this_property": ["Our DFT code, r²SCAN+rVV10 single point with Bader charges (8 atoms, 128 k-points): 28 s on 4 vCPUs (Intel Xeon)."]}}